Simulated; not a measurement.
{"formula": "BaCoO2Cl", "space_group": "Cmcm", "property": "magnetocrystalline anisotropy and orbital moments", "method": {"name": "r²SCAN with spin–orbit coupling, in the projected form, by second variation", "program": "dft", "known_error": "Our tests hardly cover such a crystal, and so don't give its error. r²SCAN has no unique form for spins that can tilt. On 60 random magnets with small cells, in the DFT code but with older PAW data and coarser k-meshes, the spin–orbit part in its multicollinear form, which we trust less, differed from the projected form's by a median of 21%, and had the other sign for 6. In the projected form, second variation came within 10% of self-consistent runs for 56 of the 58 of those that had both."}, "notes": ["Spin–orbit coupling is added to the collinear state by second variation. In r²SCAN the spin moments within atomic spheres are Co ±1.62 μB. This calculation leaves out the U, so its moments and gap differ from the ground state's. Without spin–orbit coupling, and on a rough k-mesh, the gap is about 1.3 eV.", "The anisotropy is for 0 K, and includes the dipolar energy. We haven't tested the orbital moments against measurements.", "The remaining notes are on the crystal's structure and ground state.", "In our tests on oxides, the gap in r²SCAN with a U missed measured ones by 0.5 eV on average, and was about as often too wide as too narrow.", "r²SCAN+U can choose the wrong magnetic order, or give one to a crystal that really has none."], "caution": "Some of these results are doubtful; see the notes after them.", "values": {"anisotropy_constant_MJ_per_m3": 0.049, "anisotropy_energy_meV_per_magnetic_atom": 0.032, "hard_axis": "b", "direction_is_clear_of_the_known_error": false, "orbital_moments_μB": {"spins along c": {"Co": 0.092}, "spins along a": {"Co": 0.089}}}, "structure": {"cell": {"a": 5.758, "b": 13.329, "c": 5.39}, "sites": [["Ba", "4c", 0, 0.1279, 0.25], ["Co", "4c", 0, 0.4914, 0.25], ["O", "8e", 0.286, 0, 0], ["Cl", "4c", 0, 0.7452, 0.25]], "relaxed_in": "r²SCAN+U (U = 2.3 eV on Co)", "starting_structure": "a calculated one from the Alexandria database"}, "ground_state": {"method": "r²SCAN+U", "program": "dft", "energy_above_hull_meV_per_atom": 18, "magnetic_order": "antiferromagnetic"}, "notes_on_the_results": {"notes": ["In the calculated order, spins are opposed in all of the Co–Co pairs at 2.70 Å. The real crystal's pattern can be another.", "These values may be far off, even in sign, since it is an insulator whose Co has 4 of one spin's d orbitals, and 2 of the other's, over 80% full.", "The easiest direction comes out as c. Spins along a cost 0.032 meV per magnetic atom more, and along b, the hardest, 1.133. The barrier between the first two is K = 0.049 MJ/m³. K is less than semilocal functionals usually miss by in an insulator, so which direction is easier isn't settled.", "In meV per magnetic atom, the energy along a less that along c is made of +0.053 from spin–orbit coupling in second variation and −0.021 from the dipolar fields between the atoms (without a sample's shape). Half the change in each element's spin–orbit energy is Ba +0.000, Co +0.049, O +0.006, Cl −0.001. That splits what two elements cause together equally between them, and would add up to the first part if second order were exact.", "Orbital moments are means over a site's atoms, projected on orthogonalised (Löwdin) atomic orbitals, in second variation, and positive where parallel to the atom's spin.", "The dipolar part is summed over the spin density of the run without spin–orbit coupling. It leaves out each atom's field on itself, taking an atom to be all the points that lie nearest to it. With touching spheres as the atoms, it would be −0.022 meV per magnetic atom, in place of −0.021.", "In its projected form, r²SCAN sees the spin density only along the direction that is being tested, so a tilt of the spins away from that direction has no exchange field.", "The finest k-mesh has 384 points, with a smearing of 0.05 eV. The directions are compared by their free energies at that smearing. The PAW data and the cutoff, of 594 eV, are the defaults of the DFT code."]}, "run_times": {"this_property": ["r²SCAN single point (10 atoms, 48 k-points, spin-polarised): 18 s on 4 vCPUs (Intel Xeon).", "NumPy and SciPy, dipolar sum over the spin density: 8 s on 4 vCPUs (Intel Xeon).", "r²SCAN single point with force-theorem magnetic anisotropy, continued from the converged state, 2 runs (10 atoms, 48 k-points, spin-polarised): 48 s and 1.9 min (384-point k-mesh for the non-self-consistent bands) on 4 vCPUs (Intel Xeon).", "Together these used 13 vCPU-minutes."]}}